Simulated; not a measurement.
{"formula": "Zr2Ti3Co2", "space_group": "C2/m", "property": "electric field gradients and quadrupole couplings", "method": {"name": "r²SCAN", "program": "dft", "known_error": "In our tests on 74 crystals, 83 quadrupole couplings of various elements lay typically 10% from the measured ones, and within 25% four times in five, though small ones can be far off."}, "notes": ["The gradients are for atoms at rest. Vzz is the tensor's principal value of largest size. A coupling is the size of eQVzz/h, for the isotope's tabulated quadrupole moment Q (Stone, IAEA, INDC(NDS)-0833, 2021). A site's number counts its element's sites in the structure's order.", "The remaining notes are on the crystal's structure and ground state.", "r²SCAN puts the magnetic metals Cr, Fe and Co too low in energy beside many of their compounds, so one that has been made can seem unstable, most of all where that element is among its competing phases."], "caution": "Some of these results are doubtful; see the notes after them.", "values": {"sites": {"Zr": {"Vzz_1e21_V_per_m2": -7.6, "asymmetry": 0.5, "isotope": "91Zr", "quadrupole_coupling_size_MHz": 32.3, "highest_NQR_line_MHz": 9.29}, "Ti1": {"Vzz_1e21_V_per_m2": 4.92, "asymmetry": 0.1, "isotope": "49Ti", "quadrupole_coupling_size_MHz": 29.4, "highest_NQR_line_MHz": 6.29}, "Ti2": {"Vzz_1e21_V_per_m2": -3.11, "asymmetry": 0.97, "isotope": "49Ti", "quadrupole_coupling_size_MHz": 18.6, "highest_NQR_line_MHz": 3.58}, "Co": {"Vzz_1e21_V_per_m2": 5.25, "asymmetry": 0.56, "Vzz_axis": "at 19° to its shortest bond (to Ti)", "isotope": "59Co", "quadrupole_coupling_size_MHz": 53.3, "highest_NQR_line_MHz": 11.1}}}, "structure": {"cell": {"a": 10.333, "b": 3.827, "c": 6.74, "beta": 118.8}, "sites": [["Zr", "4i", 0.3576, 0, 0.2086], ["Ti", "2a", 0, 0, 0], ["Ti", "4i", 0.129, 0, 0.4515], ["Co", "4i", 0.3587, 0, 0.7849]], "relaxed_in": "r²SCAN", "starting_structure": "a calculated one from the Alexandria database"}, "ground_state": {"method": "r²SCAN", "program": "dft", "energy_above_hull_meV_per_atom": 106, "magnetic_order": "none"}, "notes_on_the_results": {"notes": ["By Löwdin's projections, Co's d orbitals hold 7.91 electrons, and dxy + dx²−y² − (dxz + dyz)/2 − dz² is −0.02, with z along the axis of Vzz. These counts move charge from anions to cations, so they compare only between sites with like neighbours, and to about 0.03 electron. A positive imbalance makes Vzz more positive, but uneven p orbitals, which aren't counted, often outweigh it.", "At Zr, Ti1 and Ti2, a coarser mesh of k-points may change the gradient by up to a quarter, or by 0.04 × 10²¹ V/m² where it is small.", "Where the asymmetry is near 1, Vzz's sign and axis say little.", "The remaining notes are on the crystal's structure and ground state.", "Started from a learned potential's guess instead, DFT relaxes the crystal into another form, with space group C2/m and 16.75 Å³ per atom, which is 46 meV per atom lower, and which the energy above the hull doesn't count."]}, "run_times": {"this_property": ["r²SCAN single point with electric field gradients, 2 runs (7 atoms): 22 s (1,600 k-points) and 37 s (3,600 k-points) on 16 vCPUs (AMD EPYC).", "r²SCAN single point (7 atoms, 800 k-points): 16 s on 16 vCPUs (AMD EPYC).", "Together these used 20 vCPU-minutes."]}}